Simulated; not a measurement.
{"formula": "Sr2AuSb2", "space_group": "C2/m", "property": "Mössbauer parameters", "of": {"nucleus": "197Au"}, "method": {"name": "r²SCAN+rVV10", "program": "dft", "known_error": "Those of linear gold(I) were 11 to 38% too small, and those of square-planar gold(III) up to 1.9 mm/s off, most of all where the measured one is near zero."}, "notes": ["Spin–orbit coupling is left out, which can move the gradients at and beside Au and Sb. In our tests it moved some heavy elements' by next to nothing, and Bi's in Bi₂Se₃ by over half.", "The line was fitted to shifts from −1.47 to +2.45 mm/s, so one outside that range may be further off."], "structure": {"cell": {"a": 12.096, "b": 4.643, "c": 11.86, "beta": 112.86}, "sites": [["Sr", "4i", 0.0754, 0, 0.3978], ["Sr", "4i", 0.3096, 0, 0.8471], ["Au", "4i", 0.4238, 0, 0.1874], ["Sb", "4i", 0.0651, 0, 0.9227], ["Sb", "4i", 0.3349, 0, 0.366]], "relaxed_in": "r²SCAN+rVV10", "starting_structure": "a calculated one from the Alexandria database"}, "values": {"sites": {"Au": {"isomer_shift_mm_per_s": null, "quadrupole_splitting_mm_per_s": 4.17, "Vzz_1e21_V_per_m2": 39.1, "asymmetry": 0.19, "Vzz_axis": "at 83° to its shortest bond (to Sb)"}}}, "ground_state": {"method": "r²SCAN+rVV10", "program": "dft", "energy_above_hull_meV_per_atom": 79, "magnetic_order": "none"}, "notes_on_the_results": {"notes": ["The parameters are for atoms at rest. Velocities are for the γ ray of 77.3 keV. The splitting has the sign of eQVzz, for the ground level's tabulated quadrupole moment Q of +547 mb (Stone, IAEA, INDC(NDS)-0833, 2021).", "At Au the isomer shift comes out as +2.97 mm/s.", "By Löwdin's projections in the DFT code, Au's d orbitals hold 9.68 electrons, and dxy + dx²−y² − (dxz + dyz)/2 − dz² is −0.04, with z along the axis of Vzz. These counts move charge from anions to cations, so they compare only between sites with like neighbours, and to about 0.03 electron. A positive imbalance makes Vzz more positive, but uneven p orbitals, which aren't counted, often outweigh it.", "The isomer shift is against a source in Pt, from the density at the nucleus by a straight line that is fitted to the measured shifts of 12 sites. It misses those by nearly a fifth of their range, so the shift isn't given as a value."]}, "run_times": {"this_property": ["r²SCAN+rVV10 single point with electric field gradients (10 atoms, 1,512 k-points): 1.8 min on 16 vCPUs (Intel Xeon).", "r²SCAN+rVV10 single point with electric field gradients on a coarser k-mesh as a check (10 atoms, 675 k-points): 4.1 min on 4 vCPUs (Intel Xeon).", "r²SCAN+rVV10 single point (10 atoms, 288 k-points): 21 s on 16 vCPUs (Intel Xeon).", "Together these used 50 vCPU-minutes."]}}